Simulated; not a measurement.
{"material": "amorphous B₇₈C₁₃H₉ at 2.095 g/cm³", "nominal_atomic_percent": {"B": 78.0, "C": 13.0, "H": 9.0}, "how_its_cells_were_made": "Learned potentials (NEPs) cooled 6 melts of about 107 atoms (starting temperature 2300 to 3000 K) at 5.6 to 21 K/ps, at the stated density. Of several coolings of each, the amorphous one of lowest energy was annealed by the learned potential PET-MAD. The amorphous ones were 6 from NEP89. VASP, in r²SCAN+rVV10 without spin, then relaxed each glass's atoms at 0 K. Springs hindered gas molecules from forming while it was hot. The density is an input. So fast a quench leaves far more dangling bonds than a real film has, and the composition may really crystallise or unmix.", "cell": "Number 6 of 6. One cell's values scatter about the glass's.", "atoms_in_the_cell": {"B": 84, "C": 14, "H": 10}, "structure": {"method": "A learned potential's quench, last relaxed in r²SCAN+rVV10 by our DFT code.", "cubic_cell_side_angstrom": 9.513, "positions_angstrom": {"B": [[8.58, 7.08, 8.34], [5.36, 7.29, 4.52], [8.33, 7.93, 1.62], [3.84, 0.01, 5.18], [4.81, 8.12, 5.96], [2.57, 7.59, 9.04], [8.3, 6.17, 1.59], [2.67, 3.7, 5.37], [3.74, 9.15, 6.93], [9.43, 3.01, 4.95], [0.21, 8.46, 5.7], [3.86, 9.44, 1.1], [1.56, 0.32, 8.31], [6.88, 5.65, 0.65], [9.19, 4.02, 9.36], [5.89, 7.05, 0.14], [7.95, 1.36, 0.53], [9.46, 7.1, 0.45], [9.05, 5.75, 5.76], [9.21, 6.2, 4.1], [7.81, 2.93, 9.08], [1.23, 3.81, 4.13], [6.69, 5.1, 7.19], [9.36, 4.04, 3.03], [7.46, 0.21, 2.83], [5.43, 2.11, 6.66], [9.23, 2.92, 7.78], [1.68, 8.12, 4.73], [3.35, 7.86, 1.17], [6.67, 7.01, 1.75], [9.36, 7.1, 6.82], [7.06, 6.17, 8.51], [7.71, 3.11, 5.33], [0.1, 1.07, 7.36], [1.16, 5.94, 6.54], [8.08, 1.46, 8.25], [2.98, 1.14, 0.3], [6.91, 8.52, 0.74], [1.44, 1.72, 0.07], [1.24, 3.35, 8.85], [4.29, 5.09, 3.07], [6.3, 8.82, 7.15], [8.57, 2.88, 1.16], [0.82, 3.16, 1.09], [1.09, 5.36, 4.9], [3.84, 6.37, 1.85], [0.08, 1.31, 4.66], [3.67, 1.46, 1.84], [5.41, 6.63, 2.92], [1.46, 2.14, 7.51], [9.32, 0.48, 9.16], [7.57, 0.22, 5.92], [3.87, 1.38, 6.31], [6.96, 7.96, 8.5], [5.28, 0.89, 1.21], [5.44, 3.78, 7.05], [6.6, 3.73, 8.28], [1.41, 6.69, 3.72], [5.34, 8.95, 4.44], [9.48, 7.93, 4.0], [8.55, 5.62, 9.42], [8.5, 8.46, 9.43], [6.75, 8.26, 5.41], [6.75, 1.02, 7.23], [5.31, 5.57, 4.46], [1.51, 2.28, 4.99], [2.14, 6.72, 1.96], [5.02, 0.71, 7.64], [2.35, 6.55, 5.31], [1.58, 0.88, 3.93], [3.55, 5.07, 4.73], [6.72, 1.72, 5.54], [0.16, 0.64, 2.79], [2.5, 5.21, 2.6], [4.52, 0.83, 9.2], [6.73, 0.36, 4.38], [8.4, 7.32, 5.27], [5.03, 5.24, 6.48], [5.1, 1.36, 4.87], [0.12, 1.5, 1.28], [4.21, 6.46, 5.67], [1.56, 7.69, 6.55], [8.28, 2.35, 3.84], [6.45, 4.75, 5.5]], "C": [[7.99, 3.21, 2.58], [1.55, 7.12, 0.59], [2.4, 8.54, 7.72], [4.31, 2.14, 0.54], [4.25, 6.76, 0.28], [8.74, 3.44, 6.4], [8.85, 8.82, 2.85], [2.51, 2.43, 6.3], [6.82, 0.55, 1.39], [9.17, 0.39, 5.94], [2.61, 9.28, 4.17], [7.92, 4.66, 6.16], [1.4, 4.02, 2.41], [8.84, 5.46, 2.82]], "H": [[2.17, 4.08, 8.66], [3.16, 1.97, 2.78], [3.81, 5.94, 9.2], [4.64, 4.08, 2.53], [1.55, 5.25, 7.4], [4.79, 2.07, 3.97], [7.07, 3.78, 2.64], [2.99, 8.9, 3.23], [6.31, 4.63, 0.91], [4.47, 3.18, 0.29]]}}, "density": {"method": "It's an input.", "g_per_cm3": 2.1}, "pressure": {"method": "The static pressure at that density, in r²SCAN+rVV10 by our DFT code.", "known_error": "It was within 1.5 GPa of VASP's in 19 films. It depends on the quench, and isn't a prediction of a deposited film's stress.", "gpa": -6.9}, "thermal_conductivity": {"method": "Calculated by the harmonic theory of Allen and Feldman, in r²SCAN+rVV10 without spin, by our plane-wave PAW DFT code. That relaxed the cell's atoms again at its volume, to 0.003 eV/Å, and found its force constants by perturbation theory, at 500 eV and the k-point (¼, ¼, ¼). They were interpolated to 4×4×4 wavevectors. The long-ranged forces of the Born charges are left out in this cell, where the filled and empty levels at that k-point, which may be a defect's, lie within 0.5 eV, and the levels there are smeared by 0.05 eV. A mode's diffusivity sums its couplings to the others by the heat flux, and we gave that sum's delta function a Gaussian's standard deviation of 2.1 meV, which is four spacings of the lower half of the modes. The modes have Bose–Einstein statistics, and the structure is frozen at every temperature. Anharmonicity, the long free paths of sound waves, any electrons' heat and a film's interfaces are left out.", "known_error": "It failed its check, and can read far too low. For 17 films of silicon nitride, silicon and carbon at room temperature, it gave a median 0.7 of the measured value, and 0.4 to 1.0 for eight in ten. It told them apart no better than one constant does. Hydrogenated silicon came out at a third of the measured value, and a bulk diamond-like carbon at under a tenth. Three carbon films read 0.8 to 1.5 at room temperature, and 0.4 to 0.9 at 100 K.", "cautions": ["Some of these results are doubtful; see the notes after them."], "at_300_k_w_per_m_k": 1.31, "along_x_y_and_z_at_300_k_w_per_m_k": [1.31, 1.29, 1.33], "by_temperature_w_per_m_k": {"100 K": 0.391, "150 K": 0.678, "200 K": 0.936, "250 K": 1.15, "300 K": 1.31, "400 K": 1.53, "500 K": 1.66, "600 K": 1.74}, "notes_on_the_results": {"cautions": ["In this cell, halving or doubling the Gaussian changes the value at 100 K by 25%."]}}, "run_times": ["r²SCAN+rVV10 relaxation, perturbation theory and Allen–Feldman sums in our DFT code (108 atoms): 633 s on 16 vCPUs (Intel Xeon)."]}